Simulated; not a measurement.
{"material": "amorphous Si₅₈La₃₀Ca₁₂ oxide", "nominal_atomic_percent": {"Ca": 4.4, "La": 10.99, "O": 63.37, "Si": 21.25}, "how_its_cells_were_made": "The learned potential PET-MAD-S 1.6 cooled 6 melts of about 100 atoms (starting temperature 3800 to 4000 K) at 84 to 88 K/ps, with its pressure corrected to DFT's, to 45% of their starting temperature, and then to 300 K in a few ps. VASP, in r²SCAN+rVV10 without spin, then relaxed each glass's atoms and volume at 0 K. Springs kept the hot anions from pairing. So fast a quench leaves more disorder than a real glass has, and the composition may really crystallise or unmix.", "cell": "Number 4 of 6. One cell's values scatter about the glass's.", "atoms_in_the_cell": {"Ca": 5, "La": 10, "O": 62, "Si": 21}, "structure": {"method": "A learned potential's quench, last relaxed in r²SCAN+rVV10 by our DFT code.", "cubic_cell_side_angstrom": 11.057, "positions_angstrom": {"Ca": [[3.42, 3.96, 4.8], [7.42, 4.78, 5.03], [3.07, 10.95, 10.64], [2.37, 8.5, 8.24], [1.02, 10.03, 3.34]], "La": [[10.22, 0.36, 0.55], [5.2, 9.03, 1.69], [1.2, 5.41, 10.21], [2.92, 0.63, 6.64], [0.35, 6.32, 5.91], [8.89, 0.73, 5.38], [10.3, 3.68, 2.38], [6.07, 2.73, 7.56], [6.83, 8.85, 5.87], [6.8, 1.43, 1.07]], "O": [[1.54, 7.19, 1.65], [5.46, 10.87, 10.8], [3.1, 2.23, 11.05], [3.73, 10.97, 1.79], [7.06, 10.19, 8.67], [5.93, 5.84, 10.05], [9.28, 3.2, 9.1], [1.72, 2.65, 5.81], [4.55, 4.76, 6.71], [7.89, 9.99, 4.12], [7.04, 7.15, 7.99], [3.99, 6.48, 2.25], [1.31, 7.69, 10.16], [10.71, 1.75, 4.23], [6.48, 6.64, 2.07], [0.88, 1.73, 1.32], [8.09, 1.26, 7.63], [5.36, 4.43, 1.21], [0.2, 8.26, 7.44], [2.79, 0.33, 4.23], [5.03, 9.14, 4.13], [0.32, 4.48, 8.17], [8.68, 8.02, 2.41], [8.8, 5.77, 9.29], [8.61, 5.32, 3.01], [9.95, 10.33, 2.54], [5.87, 8.41, 10.05], [9.0, 9.61, 6.54], [3.14, 2.42, 2.62], [7.45, 10.2, 1.57], [2.67, 8.23, 3.7], [1.66, 4.2, 1.26], [5.32, 1.16, 3.37], [11.01, 8.79, 4.92], [1.54, 10.61, 8.91], [9.83, 10.73, 9.02], [0.14, 10.87, 6.72], [8.09, 0.91, 10.32], [1.05, 9.77, 0.89], [4.59, 2.15, 5.68], [7.12, 2.42, 4.98], [5.42, 3.17, 10.05], [7.61, 4.03, 10.95], [3.37, 8.7, 0.32], [10.17, 2.71, 6.56], [6.18, 0.16, 5.84], [3.17, 4.46, 9.61], [0.33, 1.77, 8.62], [7.34, 7.04, 4.5], [5.41, 4.75, 3.8], [10.93, 4.28, 4.65], [4.46, 7.07, 8.25], [3.83, 1.99, 8.5], [9.13, 6.22, 6.57], [3.03, 9.37, 6.1], [4.33, 10.07, 8.58], [4.39, 7.19, 5.64], [2.06, 5.71, 3.98], [7.32, 4.59, 7.4], [2.34, 6.37, 7.1], [10.18, 4.59, 0.14], [8.88, 1.95, 1.73]], "Si": [[1.78, 8.38, 0.49], [0.22, 2.84, 5.29], [3.68, 0.9, 3.04], [8.17, 5.92, 7.79], [10.57, 3.11, 8.1], [8.51, 9.63, 2.68], [9.0, 4.41, 10.15], [2.17, 2.7, 1.3], [3.75, 8.55, 4.93], [3.74, 3.0, 9.74], [5.65, 9.97, 9.47], [5.31, 5.53, 2.44], [5.83, 7.11, 9.09], [7.88, 6.75, 3.01], [8.25, 0.25, 8.86], [0.19, 0.16, 8.34], [2.5, 6.78, 2.91], [5.82, 1.41, 4.91], [6.06, 4.47, 10.82], [3.93, 6.21, 6.92], [10.58, 9.26, 6.4]]}}, "density": {"method": "The volume that VASP's r²SCAN+rVV10 gave after the learned potential's quench.", "known_error": "It was 4% from the measured density (root mean square) in 45 oxide glasses and dense films.", "g_per_cm3": 3.9}, "thermal_conductivity": {"method": "Calculated by the harmonic theory of Allen and Feldman, in r²SCAN+rVV10 without spin, by our plane-wave PAW DFT code. That relaxed the cell's atoms again at its volume, to 0.003 eV/Å, and found its force constants by perturbation theory, at 500 eV and Γ. They were interpolated to 4×4×4 wavevectors, with the long-ranged forces of the Born charges. A mode's diffusivity sums its couplings to the others by the heat flux, and we gave that sum's delta function a Gaussian's standard deviation of 1.2 meV, which is four spacings of the lower half of the modes. The modes have Bose–Einstein statistics, and the structure is frozen at every temperature. Anharmonicity, the long free paths of sound waves, any electrons' heat and a film's interfaces are left out.", "known_error": "It usually reads low, and it failed its check on films. For about 55 bulk oxide glasses at room temperature, it gave a median 0.8 of the measured value, and 0.65 to 1.1 for eight in ten. About a quarter of those were measured as diffusivities, which we multiplied by our own heat capacities. For 19 oxide and nitride films the median was 0.8 too, but that range was 0.5 to 1.6, and it predicted the changes between one laboratory's films no better than assuming none. In–Zn and In–Ga–Zn oxides read 0.45 to 0.75, and no oxide of Hf or Zr could be checked. Other temperatures are nearly unchecked, and the cold values can be much lower still, as Si₃N₄'s was at 100 K.", "at_300_k_w_per_m_k": 0.685, "along_x_y_and_z_at_300_k_w_per_m_k": [0.696, 0.667, 0.693], "by_temperature_w_per_m_k": {"100 K": 0.381, "150 K": 0.505, "200 K": 0.586, "250 K": 0.643, "300 K": 0.685, "400 K": 0.744, "500 K": 0.78, "600 K": 0.804}}, "dielectric_response": {"method": "Perturbation theory in r²SCAN+rVV10 by our DFT code, on a shifted 2×2×2 mesh, with the ions' part from the harmonic modes at Γ. One soft mode can dominate that part in a cell.", "known_error": "These weren't themselves checked against measurements. In 356 oxide cells both constants were a median 2% above those of a method in VASP, whose static constant erred by about 25% against measured oxides. That one was 1.6 to 1.8 times too high for five of nine films with much La or Zr, and only 0.4 to 0.6 of the four highest measured constants, those of Nb₂O₅, SrTa₂O₆, LaLuO₃ and a bismuth borate.", "electronic_dielectric_constant": 2.99, "static_dielectric_constant": 11.1, "mean_born_charges_e": {"Ca": 2.43, "La": 3.99, "O": -1.92, "Si": 3.19}}, "run_times": ["r²SCAN+rVV10 relaxation, perturbation theory with a field and Allen–Feldman sums in our DFT code (98 atoms): 532 s on 16 vCPUs (AMD EPYC)."]}